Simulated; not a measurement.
{"series": "Zr adatoms on faces of Rh", "what_changes": "the face", "about": "These values are gathered from the members' own records, and the series may have further members that aren't given here. A pair of members is compared in the methods that have both. The methods disagree on it if two put it in opposite orders, each by more than any stated margin, and it's otherwise too close to tell if one is within that margin. Signs are counted likewise. A percentage is null where the mean size is within the margin. Agreement between methods doesn't show that they're right.", "quantities": [{"quantity": "barrier for hopping, in the easiest direction, in eV", "methods_and_checks": ["Plane-wave PAW in the DFT code. Sites and paths were searched on a learned potential that was corrected to each member's first method, and were converged in every semilocal one, while any hybrid's values are single points. A barrier for hopping is the highest saddle on the lowest route that was found from the adatom's lowest site to a copy of it, less that site's energy. On flat faces, mostly of metals, r²SCAN+rVV10's barriers have a median error of 26% against 87 measurements, which misses our mark of 20%."], "members": [{"member": "Rh(100)", "note": "Its own record lists a doubt.", "r²SCAN+rVV10": 0.774, "PBEsol": 0.809, "RPBE": 0.738}, {"member": "Rh(110)", "note": "Its own record lists a doubt, and the adatom is only metastable on the surface. A rearranged structure has an adsorption energy of -9.05 eV in PBEsol.", "PBEsol": 0.224, "r²SCAN+rVV10": 0.186, "RPBE": 0.192}, {"member": "Rh(111)", "note": "Its own record lists a doubt.", "PBEsol": 0.302, "r²SCAN+rVV10": 0.299, "RPBE": 0.273}], "agreement": {"margin": 0.02, "all methods": {"on_each_member's_sign": {"agree": 3, "disagree": 0}, "on_each_pair's_order": {"agree": 3, "disagree": 0}}, "PBEsol against r²SCAN+rVV10": {"on_each_member's_sign": {"agree": 3, "disagree": 0}, "on_each_pair's_order": {"agree": 3, "disagree": 0}, "mean_difference": 0.0253, "mean_absolute_difference_as_percent_of_the_mean_size": 6.0, "mean_absolute_difference_in_changes_between_members_as_percent_of_their_mean_size": 6.0}, "RPBE against r²SCAN+rVV10": {"on_each_member's_sign": {"agree": 3, "disagree": 0}, "on_each_pair's_order": {"agree": 3, "disagree": 0}, "mean_difference": -0.0187, "mean_absolute_difference_as_percent_of_the_mean_size": 5.4, "mean_absolute_difference_in_changes_between_members_as_percent_of_their_mean_size": 7.1}}}, {"quantity": "adsorption energy, in eV", "methods_and_checks": ["Plane-wave PAW in the DFT code. Sites and paths were searched on a learned potential that was corrected to each member's first method, and were converged in every semilocal one, while any hybrid's values are single points. An adsorption energy is from the clean slab and the free atom, and is negative where the atom binds. Against 26 measured adsorption energies of metal atoms, nearly all on metals, r²SCAN+rVV10's median error is 26% (0.53 eV; always guessing the measured median gives 15%), and it binds too strongly in 21. That misses our mark of 10%."], "members": [{"member": "Rh(100)", "note": "Its own record lists a doubt.", "r²SCAN+rVV10": -8.022, "PBEsol": -8.686, "RPBE": -7.357}, {"member": "Rh(110)", "note": "Its own record lists a doubt, and the adatom is only metastable on the surface. A rearranged structure has an adsorption energy of -9.05 eV in PBEsol.", "PBEsol": -8.727, "r²SCAN+rVV10": -7.865, "RPBE": -7.346}, {"member": "Rh(111)", "note": "Its own record lists a doubt.", "PBEsol": -8.209, "r²SCAN+rVV10": -7.479, "RPBE": -6.918}], "agreement": {"margin": 0.02, "all methods": {"on_each_member's_sign": {"agree": 3, "disagree": 0}, "on_each_pair's_order": {"agree": 2, "disagree": 1}}, "PBEsol against r²SCAN+rVV10": {"on_each_member's_sign": {"agree": 3, "disagree": 0}, "on_each_pair's_order": {"agree": 2, "disagree": 1}, "mean_difference": -0.752, "mean_absolute_difference_as_percent_of_the_mean_size": 9.7, "mean_absolute_difference_in_changes_between_members_as_percent_of_their_mean_size": 36.5}, "RPBE against r²SCAN+rVV10": {"on_each_member's_sign": {"agree": 3, "disagree": 0}, "on_each_pair's_order": {"agree": 2, "disagree": 0, "too_close_to_tell": 1}, "mean_difference": 0.582, "mean_absolute_difference_as_percent_of_the_mean_size": 7.5, "mean_absolute_difference_in_changes_between_members_as_percent_of_their_mean_size": 26.9}}}]}